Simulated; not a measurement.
{"formula": "GaUI4", "space_group": "C2/m", "property": "band gap", "method": {"name": "HSE06, without phonons or spin–orbit coupling", "program": "dft", "known_error": "We have no test on such magnets, and in our tests on four magnetic dioxides of actinides HSE06 missed the measured gap by 0.3 eV on average."}, "notes": ["The least direct gap is taken within one spin.", "Spin–orbit coupling, which is left out, splits a partly filled f shell, and may change this gap markedly.", "Coordinates of k are in the reciprocal axes of the conventional cell.", "The remaining notes are on the crystal's structure and ground state.", "A partly filled 5f shell has several states in r²SCAN, and a calculation can end in one that is up to 0.1 eV per atom above the lowest, with another gap and another ranking of the magnetic orders.", "The ground state's moments on uranium are the spins alone, without the orbital moments that spin–orbit coupling brings. The real moments on uranium, and their order, may be quite different, or they may vanish.", "r²SCAN puts the filled 5f levels of uranium too high and the empty ones too low, so the real gap may be much wider than r²SCAN's, as it was by 1.5 to 2 eV in our tests of three dioxides.", "r²SCAN+rVV10 can choose the wrong magnetic order, or give one to a crystal that really has none."], "caution": "The crystal's structure or ground state is in some doubt; see the notes after the results.", "values": {"band_gap_eV": 1.72, "gap_type": "indirect", "valence_top_at": "zone-boundary point k = (0.5, 0.5, 0)", "conduction_bottom_at": "zone-boundary point k = (1, 0, 0)", "least_direct_gap_eV": 1.8, "least_direct_gap_at": "zone-boundary point k = (1, 0, −0.5)", "band_gap_with_spin_orbit_eV": null}, "structure": {"cell": {"a": 14.055, "b": 4.531, "c": 8.092, "beta": 101.33}, "sites": [["Ga", "2a", 0, 0, 0], ["U", "2d", 0, 0.5, 0.5], ["I", "4i", 0.1291, 0, 0.3815], ["I", "4i", 0.3723, 0, 0.1433]], "relaxed_in": "r²SCAN+rVV10", "starting_structure": "a calculated one from the Alexandria database"}, "ground_state": {"method": "r²SCAN+rVV10", "program": "dft", "energy_above_hull_meV_per_atom": 82, "band_gap_eV": 0.72, "band_gap_with_spin_orbit_eV": 0.52, "magnetic_order": "ferromagnetic", "kind_of_order_is_decided_in_this_method": false}, "notes_on_the_results": {"notes": ["Both edges belong to the majority spin.", "HSE06 with spin–orbit coupling isn't set up here for magnets. The change that the coupling makes in r²SCAN+rVV10 would leave a gap of 1.52 eV, but what it does to this partly filled shell there needn't hold in HSE06.", "The remaining notes are on the crystal's structure and ground state.", "The magnetic order is undecided, since the lowest states are too close to rank with confidence."]}, "run_times": {"this_property": ["HSE06 single point with band energies, with its SCF unconverged, 2 runs (6 atoms, 36 k-points, bands at 4 k-points, spin-polarised): 36 to 70 s each on 16 vCPUs (Intel Xeon).", "PBEsol+U single point, 2 runs (6 atoms, 12 k-points, spin-polarised): 8 s to 2.4 min each on 4 vCPUs (Intel Xeon).", "PBEsol+U search for the lowest filling of the orbitals (6 atoms, 12 k-points, spin-polarised, light settings): 74 s on 4 vCPUs (Intel Xeon).", "HSE06 single point with band energies (6 atoms, 36 k-points, bands at 4 k-points, spin-polarised): 3.9 min on 16 vCPUs (Intel Xeon).", "Together these used 1.8 vCPU-hours."]}}